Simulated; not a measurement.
{"formula": "Sr2IrNbO6", "space_group": "Fm-3m", "property": "Bader charges", "method": {"name": "r²SCAN, with Bader's analysis of the density", "program": "our DFT code", "known_error": "In our tests on over 100 crystals, our DFT code's and VASP's mean charges of an element differed by 0.01 e in the median, and by about 0.3 e at most, in perchlorates, where our DFT code's match a calculation with all the electrons."}, "notes": ["A Bader charge is not an oxidation state: in a salt it's usually smaller, and in an alloy it also counts how the atoms share the space.", "Our own script averages the atoms' charges, and gives any maximum of the density on a bond between two like atoms of a non-metal or metalloid to those atoms.", "The values leave out spin–orbit coupling.", "The remaining notes are on the crystal's structure and ground state.", "In our tests on compounds of Rh, Ir, Pd, Pt or Au with oxygen or a halogen, the gap in r²SCAN was typically 30 to 50% narrower than HSE06's, which may itself be too wide.", "With spin–orbit coupling a gap in r²SCAN is usually too narrow, so it needn't be nearer the real one than the gap without."], "values": {"mean_charges_e": {"Sr": 1.65, "Ir": 1.57, "Nb": 2.76, "O": -1.27}, "mean_basin_volumes_Å3": {"Sr": 16.1, "Ir": 12.4, "Nb": 8.7, "O": 12.3}}, "structure": {"cell": {"a": 7.977}, "sites": [["Sr", "8c", 0.25, 0.25, 0.25], ["Ir", "4a", 0, 0, 0], ["Nb", "4b", 0.5, 0.5, 0.5], ["O", "24e", 0.2531, 0, 0]], "relaxed_in": "r²SCAN", "starting_structure": "a calculated one from the Open Quantum Materials Database"}, "ground_state": {"method": "r²SCAN", "program": "our DFT code", "energy_above_hull_meV_per_atom": 13, "magnetic_order": "none"}, "run_times": {"this_property": ["Our DFT code, r²SCAN single point with Bader charges (10 atoms, 7×7×7 k-mesh): 10 s on 4 vCPUs (AMD EPYC)."]}}